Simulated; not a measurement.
{"formula": "NbMnGe", "space_group": "P-62m", "property": "orbital make-up of the electronic states", "method": {"name": "r²SCAN, with Löwdin's projections of the states", "program": "our DFT code", "known_error": "In our tests on 61 crystals, our DFT code and VASP agreed within 0.05 eV on a centre and 1 point on a share nine times in ten, but another choice of orbitals often changes a share by 10 to 60% of itself, and typically moves a centre by 0.1 eV, or by 0.3 for an early metal's d and 0.7 for a metal's p."}, "notes": ["Our DFT code projects the states on free atoms' orbitals, made orthogonal by Löwdin's method, and our own script averages over energy, so counts and shares are approximate.", "A shell's centre is the mean energy of the middle 80% of its filled states, over all its element's atoms, and its marks are the means around their 10% and 90% points. Its count includes its share of the bonds, so a formally empty shell has one too.", "Energies are from the Fermi level, and states are counted down to −12 eV, or −17 for Nb 4d, Ge 4s and Ge 4p. A shell may have gaps between its marks, so its centre is a mean and needn't be a level. Weight in a distant band can pull a mark far out, and the centre too.", "Densities of states are of both spins, and are converged to about 5%, except beside narrow peaks and in dips. Those at the Fermi level are averaged over about 0.1 eV, so beside a steep edge they take in its tail.", "The rest of the states lies in shells that aren't named, such as most elements' outer s, or in no orbital, as between the atoms. Most metals' empty p shells aren't projected on, so their neighbours' counts and shares take in part of that weight.", "The remaining notes are on the crystal's structure and ground state.", "A non-collinear magnetic order, of which none was calculated, may be lower.", "r²SCAN can give a metal moments that are too large, or that the real one lacks, and can choose the wrong order.", "r²SCAN's large moments on Mn made several metals' volumes over 5% too large in our tests."], "caution": "The crystal's structure or ground state is in some doubt; see the notes after the results.", "values": {"filled_shells": {"Nb 4d": {"electrons_per_atom": 4.5, "centre_eV": -2.37, "lower_mark_eV": -6.0, "upper_mark_eV": -0.5}, "Mn 3d": {"electrons_per_atom": 5.7, "centre_eV": -2.67, "lower_mark_eV": -4.5, "upper_mark_eV": -0.9}, "Ge 4s": {"electrons_per_atom": 1.3, "centre_eV": -9.79, "lower_mark_eV": -10.7, "upper_mark_eV": -6.7}, "Ge 4p": {"electrons_per_atom": 3.1, "centre_eV": -3.77, "lower_mark_eV": -5.7, "upper_mark_eV": -1.6}}, "states_at_the_fermi_level_per_eV_per_atom": 0.57, "mean_states_per_eV_per_atom_in_ranges_from_the_fermi_level": {"−1.5 to 0 eV": 0.74, "−0.3 to 0 eV": 0.54, "0 to 0.3 eV": 0.53, "0 to 1.5 eV": 0.61}, "shares_at_the_fermi_level_percent": {"Nb 4d": 52, "Mn 3d": 37, "Ge 4p": 6, "the rest": 5}, "states_at_the_fermi_level_per_eV_per_atom_of_its_element": {"Nb 4d": 0.88, "Mn 3d": 0.62, "Ge 4s": 0.008, "Ge 4p": 0.1}}, "structure": {"cell": {"a": 6.649, "c": 3.618}, "sites": [["Nb", "3f", 0.4114, 0, 0], ["Mn", "3g", 0.7486, 0, 0.5], ["Ge", "1a", 0, 0, 0], ["Ge", "2d", "1/3", "2/3", 0.5]], "relaxed_in": "r²SCAN", "starting_structure": "a measured one from the Crystallography Open Database"}, "ground_state": {"method": "r²SCAN", "program": "our DFT code", "energy_above_hull_meV_per_atom": 0, "magnetic_order": "antiferromagnetic"}, "notes_on_the_results": {"notes": ["Within 1.5 eV of the Fermi level the density of states, per eV and atom and averaged over about 0.1 eV, is highest (1.09) at −1.35 eV. It stays above half of that from −1.83 to −0.48 eV. Within 1.5 eV of the Fermi level it is lowest (0.35) at +0.55 eV.", "The remaining notes are on the crystal's structure and ground state.", "In its magnetic order, a distortion shifts atoms by up to 0.02 Å, which is averaged out in the structure that is given."]}, "run_times": {"this_property": ["Our DFT code, r²SCAN single point with density of states (18 atoms, 180 k-points, 1,080-point k-mesh for the density of states, spin-polarised): 5.7 min on 16 vCPUs (AMD EPYC)."]}}